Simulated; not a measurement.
{"formula": "Ca4Cu3Sb8", "space_group": "P-4m2", "property": "electric field gradients and quadrupole couplings", "method": {"name": "r²SCAN+rVV10", "program": "dft", "known_error": "In our tests on 74 crystals, 83 quadrupole couplings of various elements lay typically 10% from the measured ones, and within 25% four times in five, though small ones can be far off."}, "notes": ["The gradients are for atoms at rest. Vzz is the tensor's principal value of largest size. A coupling is the size of eQVzz/h, for the isotope's tabulated quadrupole moment Q (Stone, IAEA, INDC(NDS)-0833, 2021). A site's number counts its element's sites in the structure's order.", "Spin–orbit coupling is left out, which can move the gradients at and beside Sb. In our tests it moved some heavy elements' by next to nothing, and Bi's in Bi₂Se₃ by over half."], "caution": "Some of these results are doubtful; see the notes after them.", "values": {"sites": {"Ca1": {"Vzz_1e21_V_per_m2": -0.19, "asymmetry": 0.93, "isotope": "43Ca", "quadrupole_coupling_size_MHz": 0.183, "highest_NQR_line_MHz": 0.036}, "Ca2": {"Vzz_1e21_V_per_m2": -0.33, "asymmetry": 0.43, "isotope": "43Ca", "quadrupole_coupling_size_MHz": 0.326, "highest_NQR_line_MHz": 0.069}, "Cu1": {"Vzz_1e21_V_per_m2": 0.31, "asymmetry": 0.0, "Vzz_axis": "along c", "isotope": "63Cu", "quadrupole_coupling_size_MHz": 1.64, "highest_NQR_line_MHz": 0.819}, "Cu2": {"Vzz_1e21_V_per_m2": 0.19, "asymmetry": 0.0, "Vzz_axis": "along c", "isotope": "63Cu", "quadrupole_coupling_size_MHz": 0.996, "highest_NQR_line_MHz": 0.498}, "Cu3": {"Vzz_1e21_V_per_m2": 1.07, "asymmetry": 0.0, "Vzz_axis": "along c", "isotope": "63Cu", "quadrupole_coupling_size_MHz": 5.7, "highest_NQR_line_MHz": 2.85}, "Sb1": {"Vzz_1e21_V_per_m2": -34.6, "asymmetry": 0.01, "isotope": "121Sb", "quadrupole_coupling_size_MHz": 455, "highest_NQR_line_MHz": 136}, "Sb2": {"Vzz_1e21_V_per_m2": -35.4, "asymmetry": 0.05, "isotope": "121Sb", "quadrupole_coupling_size_MHz": 465, "highest_NQR_line_MHz": 140}, "Sb3": {"Vzz_1e21_V_per_m2": 10.2, "asymmetry": 0.95, "isotope": "121Sb", "quadrupole_coupling_size_MHz": 134, "highest_NQR_line_MHz": 35.9}, "Sb4": {"Vzz_1e21_V_per_m2": 8.5, "asymmetry": 0.09, "isotope": "121Sb", "quadrupole_coupling_size_MHz": 112, "highest_NQR_line_MHz": 33.4}}}, "structure": {"cell": {"a": 4.333, "c": 19.914}, "sites": [["Ca", "2g", 0, 0.5, 0.1232], ["Ca", "2g", 0, 0.5, 0.6178], ["Cu", "1a", 0, 0, 0], ["Cu", "1b", 0.5, 0.5, 0], ["Cu", "1c", 0.5, 0.5, 0.5], ["Sb", "2e", 0, 0, 0.2514], ["Sb", "2f", 0.5, 0.5, 0.2539], ["Sb", "2g", 0, 0.5, 0.4367], ["Sb", "2g", 0, 0.5, 0.927]], "relaxed_in": "r²SCAN+rVV10", "starting_structure": "a calculated one from the Alexandria database"}, "ground_state": {"method": "r²SCAN+rVV10", "program": "dft", "energy_above_hull_meV_per_atom": 60, "magnetic_order": "none"}, "notes_on_the_results": {"notes": ["At Cu1, a coarser mesh of k-points changes the gradient by 20%.", "At Cu2, a coarser mesh of k-points changes the gradient by 25%.", "At Cu3, a coarser mesh of k-points changes the gradient by 5%.", "By Löwdin's projections, Cu1's d orbitals hold 9.75 electrons, and dxy + dx²−y² − (dxz + dyz)/2 − dz² is 0.00, with z along the axis of Vzz; Cu2's d orbitals hold 9.75 electrons, and dxy + dx²−y² − (dxz + dyz)/2 − dz² is 0.00, with z along the axis of Vzz; Cu3's d orbitals hold 9.69 electrons, and dxy + dx²−y² − (dxz + dyz)/2 − dz² is −0.05, with z along the axis of Vzz. These counts move charge from anions to cations, so they compare only between sites with like neighbours, and to about 0.03 electron. A positive imbalance makes Vzz more positive, but uneven p orbitals, which aren't counted, often outweigh it.", "At Ca1, Ca2, Sb1, Sb2, Sb3 and Sb4, a coarser mesh of k-points may change the gradient by up to a quarter, or by 0.04 × 10²¹ V/m² where it is small.", "Where the asymmetry is near 1, Vzz's sign and axis say little."]}, "run_times": {"this_property": ["r²SCAN+rVV10 single point with electric field gradients, 2 runs (15 atoms): 13 s (256 k-points) and 48 s (484 k-points) on 16 vCPUs.", "r²SCAN+rVV10 single point (15 atoms, 256 k-points): 17 s on 16 vCPUs (AMD EPYC).", "Together these used 21 vCPU-minutes."]}}